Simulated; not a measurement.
{"formula": "Cs4Ca3PuCl12", "space_group": "Im-3m", "property": "magnetic ground state among collinear orders", "method": {"name": "r²SCAN+rVV10", "program": "dft", "known_error": "On compounds of Ce, Yb and the actinides in our tests, it told rightly whether a magnet has a net moment or is an antiferromagnet in 29 of 41, and gave moments to 30 of 43 that have no magnetic order."}, "notes": ["The moments are spins alone, and a site's is that within a sphere whose radius is about 0.4 of its atom's shortest bond.", "The values with spin–orbit coupling rest on a further run, with no atom moved and the spins started along c. All the others leave it out. A small change in an actinide's spin doesn't show that the coupling matters little.", "A partly filled 5f shell has several states in r²SCAN, and a calculation can end in one that is up to 0.1 eV per atom above the lowest, with another gap and another ranking of the magnetic orders. In our tests, r²SCAN put plutonium's dihalides, Pu₂Cl₅ and Pu₂Br₅ 50 to 150 meV per atom below mixtures of the metal and the trihalide. That is doubtful, since a study of the phase diagram of Pu and PuCl₃ found no lower chloride (Los Alamos report LADC-5728).", "The moments on plutonium are the spins alone, without the orbital moment, which opposes the spin and is usually as large or larger. The real moments on plutonium, and their order, may be quite different, or they may vanish. With five 5f electrons plutonium's real moment is about 1 μB at most, and with six it is zero, so a larger spin here doesn't mean a larger real moment.", "r²SCAN puts the filled 5f levels of plutonium too high and the empty ones too low, so the real gap may be much wider than r²SCAN's, as it was by 1.5 to 2 eV in our tests of three dioxides.", "The ground state's two gaps alone don't show whether spin–orbit coupling has inverted the bands.", "With spin–orbit coupling a gap in r²SCAN+rVV10 is usually too narrow, unless the bands are inverted, so it needn't be nearer the real one than the gap without."], "caution": "Some of these results are doubtful; see the notes after them.", "structure": {"cell": {"a": 10.848}, "sites": [["Cs", "8c", 0.25, 0.25, 0.25], ["Ca", "6b", 0, 0.5, 0.5], ["Pu", "2a", 0, 0, 0], ["Cl", "12d", 0.25, 0, 0.5], ["Cl", "12e", 0.2559, 0, 0]], "relaxed_in": "r²SCAN+rVV10", "starting_structure": "a calculated one from the Alexandria database"}, "values": {"magnetic_order": "ferromagnetic", "kind_of_order_is_decided_in_this_method": false, "net_moment_μB_per_formula_unit": 6.0, "magnetisation_T": 0.11, "site_moments_μB": {"Pu": 5.37}, "with_spin_orbit": {"sizes_of_spin_moments_μB": {"Pu": 5.2}, "net_spin_moment_μB_per_formula_unit": 5.86}, "without_it_on_the_same_k_points": {"sizes_of_spin_moments_μB": {"Pu": 5.37}, "net_spin_moment_μB_per_formula_unit": 6.0}, "list_of_orders_from_another_structure_or_filling": [{"order": "parallel spins", "energy_meV_per_magnetic_atom": 0}, {"order": "spins opposed in all of the Pu–Pu pairs at 9.38 Å and all at 9.40 Å", "energy_meV_per_magnetic_atom": 0.1}, {"order": "spins opposed in all of the Pu–Pu pairs at 9.38 Å and 1/3 at 9.40 Å", "energy_meV_per_magnetic_atom": 1.9}, {"order": "spins opposed in none of the Pu–Pu pairs at 9.38 Å and 2/3 at 9.40 Å", "energy_meV_per_magnetic_atom": 2.1}]}, "ground_state": {"method": "r²SCAN+rVV10", "program": "dft", "energy_above_hull_meV_per_atom": 17}, "notes_on_the_results": {"notes": ["By their coarse meshes of k-points, the list's energies can be several meV off.", "The runs in the list of orders had another structure, spin state or filling of the orbitals than the ground state, so their energies don't measure the coupling of its spins.", "The magnetic order is undecided, since the lowest states are too close to rank with confidence. One of them has opposed spins and no net moment, and the values are for another.", "This is the lowest state found from 11 collinear starts. The list's distances and energies, per Pu, are from rougher runs with fewer k-points, on one structure close to the final one. With the two compared states relaxed and with the full k-points, the best other state lies 0.1 meV per Pu higher. The gap depends on the order: in r²SCAN+rVV10 and on the same k-points, another state, with opposed spins and no net moment, has a gap that is 0.08 eV wider.", "Parallel spins gain 317 meV per Pu on leaving the crystal's symmetry, under which the electrons share a degenerate level's orbitals equally. That comes from filling some of those orbitals rather than others, together with the distortion, and mostly from the filling if the atoms hardly move.", "Spin–orbit coupling, which the search of orders leaves out, splits an f shell's levels by itself, so the real crystal may gain nothing by distorting.", "A distortion to a lower symmetry shifts atoms by up to 0.02 Å, which is averaged out in the structure that is given."]}}